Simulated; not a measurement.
{"formula": "Ba2Ni3Fe8Sb2O22", "space_group": "C2/m", "property": "orbital make-up of the electronic states", "method": {"name": "r²SCAN+U (U = 2.4 eV on Ni and 2.5 eV on Fe), with Löwdin's projections of the states", "program": "our DFT code", "known_error": "In our tests on eleven compounds of Cr to Ni, VASP's U, which acts on other orbitals than our DFT code's, gave the d states 1 to 9 points more of the valence edge, in one made the lowest empty state another band's, and moved the d states' centre up by up to 0.4 eV and the anion's p down by up to 0.6 in the five where those were compared, while another choice of orbitals often changes a share by 10 to 60% of itself."}, "notes": ["Our DFT code projects the states on free atoms' orbitals, made orthogonal by Löwdin's method, and our own script averages over energy, so counts and shares are approximate.", "A shell's centre is the mean energy of the middle 80% of its filled states, over all its element's atoms, and its marks are the means around their 10% and 90% points. Its count includes its share of the bonds, so a formally empty shell has one too.", "What a shell has below the lowest energy that is counted, as in the 2s bands of N, O and F, is left out, so its count can be short.", "Energies are from the valence-band top, and states are counted down to −12 eV, or −17 for Ba 5p and Sb 5s. A shell may have gaps between its marks, so its centre is a mean and needn't be a level. Weight in a distant band can pull a mark far out, and the centre too.", "The U lowers the filled states of the shell that it acts on and raises the empty ones, so these figures depend on its size.", "The shares of the highest filled and the lowest empty state are means over any states that are degenerate with them. Those within 0.3 eV can differ, since a flatter band nearby can outweigh that state.", "The rest of the states lies in shells that aren't named, such as most elements' outer s, or in no orbital, as between the atoms. Most metals' empty p shells aren't projected on, so their neighbours' counts and shares take in part of that weight.", "The empty d shell of Ba is projected on for the shares, and not for the counts.", "The d shell of Ba is wide enough to take in part of the neighbours' states, so its weight in the filled states can be too high.", "These states are calculated without spin–orbit coupling, which would split Ba 5p and Sb 5p.", "The remaining notes are on the crystal's structure and ground state.", "In our tests on oxides, the gap in r²SCAN with a U missed measured ones by 0.5 eV on average, and was about as often too wide as too narrow.", "r²SCAN+U can choose the wrong magnetic order, or give one to a crystal that really has none.", "With a U, an order of the d orbitals can distort a crystal far more than it really does."], "caution": "The crystal's structure or ground state is in some doubt; see the notes after the results.", "structure": {"cell": {"a": 10.327, "b": 5.901, "c": 14.25, "beta": 90.11}, "sites": [["Ba", "4i", 0.3307, 0, 0.4256], ["Ni", "2a", 0, 0, 0], ["Ni", "4i", 0.0022, 0, 0.6226], ["Fe", "4i", 0.1669, 0, 0.1717], ["Fe", "4i", 0.333, 0, 0.9549], ["Fe", "8j", 0.084, 0.2508, 0.8285], ["Sb", "4i", 0.3336, 0, 0.6762], ["O", "4i", 0.0003, 0, 0.2394], ["O", "4i", 0.1587, 0, 0.9139], ["O", "4i", 0.1816, 0, 0.5938], ["O", "4i", 0.3329, 0, 0.0906], ["O", "4i", 0.4987, 0, 0.2462], ["O", "8j", 0.0789, 0.239, 0.0868], ["O", "8j", 0.0959, 0.2673, 0.4072], ["O", "8j", 0.2498, 0.2498, 0.7558]], "relaxed_in": "r²SCAN+U (U = 2.4 eV on Ni and 2.5 eV on Fe)", "starting_structure": "a calculated one from the Materials Project"}, "values": {"filled_shells": {"Ba 5p": {"electrons_per_atom": 5.9, "centre_eV": -11.47, "lower_mark_eV": -11.7, "upper_mark_eV": -10.8}, "Ni 3d": {"electrons_per_atom": 8.2, "centre_eV": -3.5, "lower_mark_eV": -6.0, "upper_mark_eV": -1.3}, "Fe 3d": {"electrons_per_atom": 5.7, "centre_eV": -6.92, "lower_mark_eV": -8.4, "upper_mark_eV": -3.1}, "Sb 5s": {"electrons_per_atom": 0.7, "centre_eV": -9.04, "lower_mark_eV": -9.7, "upper_mark_eV": -5.9}, "Sb 5p": {"electrons_per_atom": 1.1, "centre_eV": -5.63, "lower_mark_eV": -7.4, "upper_mark_eV": -3.0}, "O 2p": {"electrons_per_atom": 5.2, "centre_eV": -3.88, "lower_mark_eV": -7.1, "upper_mark_eV": -1.7}}, "shares_within_0.3_eV_of_the_valence_band_top_percent": {"O 2p": 56, "Ni 3d": 40, "Ba 5d": 1, "the rest": 3}, "shares_within_0.3_eV_of_the_conduction_band_bottom_percent": {"Fe 3d": 90, "O 2p": 6, "Sb 5s": 1, "the rest": 2}, "shares_of_the_highest_filled_state_percent": {"O 2p": 59, "Ni 3d": 37, "Ba 5d": 1, "the rest": 2}, "shares_of_the_lowest_empty_state_percent": {"Fe 3d": 77, "O 2p": 9, "Sb 5s": 5, "Sb 5p": 1, "Ni 3d": 1, "the rest": 7}, "other_spins_edge_below_the_valence_band_top_eV": 0.41, "other_spins_edge_above_the_conduction_band_bottom_eV": 0.62, "top_and_bottom_have_opposite_spins": true}, "ground_state": {"method": "r²SCAN+U", "program": "our DFT code", "energy_above_hull_meV_per_atom": 42, "magnetic_order": "ferrimagnetic", "kind_of_order_is_decided_in_this_method": false}, "notes_on_the_results": {"notes": ["The highest energy at which Ba 5p holds most of the states is −11.29 eV, and the next band begins 1.40 eV above that.", "The remaining notes are on the crystal's structure and ground state.", "The crystal's relaxation began in space group P-3m1 with 37 atoms in the primitive cell, and didn't keep that symmetry.", "The magnetic order is undecided, since the lowest states are too close to rank with confidence.", "The gap depends on the order: in r²SCAN+U and on the same k-points, another state, with opposed spins and no net moment, has a gap that is 0.06 eV wider.", "The electrons with a U may settle in several states, and this is the lowest that a search found in this cell."]}, "run_times": {"this_property": ["Our DFT code, r²SCAN+U single point with density of states, 2 runs (37 atoms, 108 k-points, 484-point k-mesh for the density of states, spin-polarised): 3.6 to 8.6 min each on 16 vCPUs.", "Of these, the runs added for the analysis of the shells (methods run: r²SCAN+U) used 2.3 vCPU-hours.", "Of these, the runs added for the analysis of the band edges (methods run: r²SCAN+U) used 57 vCPU-minutes.", "A calculation may also rest on runs that weren't added for it."]}}